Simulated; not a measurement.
{"formula": "HgIn2Ga2Cl6", "space_group": "P-1", "property": "Bader charges", "method": {"name": "r²SCAN+rVV10, with Bader's analysis of the density", "program": "our DFT code", "known_error": "In our tests on over 100 crystals, our DFT code's and VASP's mean charges of an element differed by 0.01 e in the median, and by about 0.3 e at most, in perchlorates, where our DFT code's match a calculation with all the electrons."}, "notes": ["A Bader charge is not an oxidation state: in a salt it's usually smaller, and in an alloy it also counts how the atoms share the space.", "Our own script averages the atoms' charges, and gives any maximum of the density on a bond between two like atoms of a non-metal or metalloid to those atoms.", "The values leave out spin–orbit coupling.", "The remaining notes are on the crystal's structure and ground state.", "The gap of a halide in r²SCAN+rVV10 is typically 25 to 35% too narrow, by our tests."], "caution": "The crystal's structure or ground state is in some doubt; see the notes after the results.", "values": {"mean_charges_e": {"Hg": 0.02, "In": 0.81, "Ga": 1.14, "Cl": -0.66}, "mean_basin_volumes_Å3": {"Hg": 35.8, "In": 28.4, "Ga": 15.3, "Cl": 30.9}}, "structure": {"cell": {"a": 5.631, "b": 8.848, "c": 7.958, "alpha": 64.39, "beta": 76.91, "gamma": 61.66}, "sites": [["Hg", "1a", 0, 0, 0], ["In", "2i", 0.2908, 0.0457, 0.2648], ["Ga", "2i", 0.326, 0.5518, 0.6093], ["Cl", "2i", -0.0777, 0.7441, 0.4743], ["Cl", "2i", 0.2621, 0.3363, 0.8694], ["Cl", "2i", 0.3365, 0.7409, 0.7255]], "relaxed_in": "r²SCAN+rVV10", "starting_structure": "a calculated one from the Alexandria database"}, "ground_state": {"method": "r²SCAN+rVV10", "program": "our DFT code", "energy_above_hull_meV_per_atom": 47, "magnetic_order": "none"}, "notes_on_the_results": {"notes": ["The remaining notes are on the crystal's structure and ground state.", "The crystal's relaxation moved far from the starting structure."]}, "run_times": {"this_property": ["Our DFT code, r²SCAN+rVV10 single point with Bader charges (11 atoms, 144 k-points): 17 s on 16 vCPUs (Intel Xeon)."]}}